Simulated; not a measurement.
{"formula": "NdMnSi2", "space_group": "Cmcm", "property": "magnetic ground state among collinear orders", "method": {"name": "r²SCAN", "program": "our DFT code", "known_error": "On metals of V to Ni other than oxides and halides in our tests, it told rightly whether a magnet has a net moment or is an antiferromagnet in 82 of 96, made strong magnets' net moments 14% too large on average, and gave moments to 13 of 22 that have no magnetic order. Its competing phases and elements may have used one too. Put on one zero, their energies agreed within 0.13 meV per atom in nine of ten, but about one magnetic run in fifty ended in another state."}, "notes": ["The moments are spins alone, and a site's is that within a sphere whose radius is about 0.4 of its atom's shortest bond.", "A label such as Si1 counts that element's sites, in the structure's order.", "Nd is calculated as trivalent, with its 4f electrons held in the core, so their moment and levels are left out. Its PAW file is pslibrary's, regenerated with an added f projector that was set by agreement with VASP.", "r²SCAN can give a metal moments that are too large, or that the real one lacks, and can choose the wrong order."], "caution": "Some of these results are doubtful; see the notes after them.", "values": {"magnetic_order_without_4f_moments": "antiferromagnetic", "kind_of_order_is_decided_in_this_method": true, "net_moment_without_4f_moments_μB_per_formula_unit": 0.0, "site_moments_without_4f_moments_μB": {"Mn": [3.24, -3.24], "Si1": [0.04, -0.04]}, "list_of_orders": [{"order": "the ground state's order (spins opposed in half of the Mn–Mn pairs at 2.91 Å, none at 4.07 Å, all at 4.16 Å and none at 8.98 Å)", "energy_meV_per_magnetic_atom": -47}, {"order": "spins opposed in half of the Mn–Mn pairs at 2.91 Å, all at 4.07 Å, none at 4.16 Å and half at 8.98 Å", "energy_meV_per_magnetic_atom": -38}, {"order": "spins opposed in half of the Mn–Mn pairs at 2.91 Å, none at 4.07 Å, all at 4.16 Å and all at 8.98 Å", "energy_meV_per_magnetic_atom": -33}, {"order": "spins opposed in all of the Mn–Mn pairs at 2.91 Å, none at 4.07 Å, none at 4.16 Å and all at 8.98 Å", "energy_meV_per_magnetic_atom": -16.5}, {"order": "parallel spins", "energy_meV_per_magnetic_atom": 0}]}, "structure": {"cell": {"a": 4.156, "b": 17.523, "c": 4.071}, "sites": [["Nd", "4c", 0, 0.1001, 0.25], ["Mn", "4c", 0, 0.7505, 0.25], ["Si", "4c", 0, 0.3274, 0.25], ["Si", "4c", 0, 0.4654, 0.25]], "relaxed_in": "r²SCAN", "starting_structure": "a calculated one from the Materials Project"}, "measured": ["The measured magnetic order of its Mn atoms is ferromagnetic, with Mn moments at 45° to those of Nd, at 2 K, by neutron diffraction, on a powder (Malaman et al., Journal of Magnetism and Magnetic Materials, 1990).", "The measured net moment is 4.1 μB per formula unit, extrapolated to infinite field, at 4.2 K, by magnetic measurements, on a polycrystal (quoted by Malaman et al., Journal of Magnetism and Magnetic Materials, 1990). The calculation holds the 4f electrons of Nd in the core, and so leaves out their moments.", "The measured ordered moment of its Mn atoms is 2.29 ± 0.2 μB, at 2 K, by neutron diffraction, on a powder (Malaman et al., Journal of Magnetism and Magnetic Materials, 1990).", "The measured ordered moment of its Nd atoms is 1.8 μB, below 40 K, by neutron diffraction (Malaman et al., Journal of Magnetism and Magnetic Materials, 1990). The calculation holds the 4f electrons of Nd in the core, and so leaves out their moments.", "A real order can be non-collinear, or repeat over a longer distance than any of the few arrangements that are calculated.", "A measured moment includes the orbital part, which a calculation without spin–orbit coupling leaves out.", "An ordered moment that is measured by neutrons includes the orbital part, and in an antiferromagnet is lowered by zero-point fluctuations of the spins, while a calculated one is the spin within a sphere."], "ground_state": {"method": "r²SCAN", "program": "our DFT code", "energy_above_hull_meV_per_atom": 0}, "notes_on_the_results": {"notes": ["By their coarse meshes of k-points, the list's energies can be several meV off.", "Spins are opposed in half of the Mn–Mn pairs at 2.91 Å and in none at 4.07 Å. The spins form (110) layers 2.0 Å apart, two up and two down.", "This is the lowest state found from 21 collinear starts. The list's distances and energies, per Mn, are from rougher runs with fewer k-points, on one structure close to the final one. With the two compared states relaxed and with the full k-points, this state lies 49 meV per Mn below parallel spins. The list leaves out further states, from −2.8 up.", "In its magnetic order, a distortion shifts atoms by up to 0.04 Å, which is averaged out in the structure that is given."]}}